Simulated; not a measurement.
{"formula": "Ba2MgWO6", "space_group": "Fm-3m", "property": "the optical frequencies, with the atoms that move in each", "method": {"name": "lattice dynamics at Γ, starting from the crystal as relaxed in RPBE", "program": "our DFT code", "run_in": "RPBE", "as_run": ["Our DFT code calculated the vibrations at Γ by perturbation theory in RPBE, for the relaxed crystal."], "in_general": "The harmonic frequencies at the zone centre of the primitive cell are calculated in the ground state's own method and magnetic order, for a metal or an insulator. They leave out the longitudinal shift, anharmonicity and the rest of the zone, so they can't show that a crystal is stable. Against 15 or more crystals' measurements, r²SCAN's and HSE06's highest frequency was typically 2 or 3% off, more if soft. Our DFT code gives the force constants, or VASP the forces on displaced atoms, from which our own scripts take them. The scripts impose the crystal's symmetry and the acoustic sum rule, and find the modes."}, "notes": ["Our DFT code calculated the vibrations at Γ by perturbation theory in RPBE, for the relaxed crystal."], "values": {"lowest_optical_vibration_at_Γ_in_cm⁻¹": 105, "highest_vibration_at_Γ_without_the_longitudinal_shift_in_cm⁻¹": 760}, "structure": {"cell": {"a": 8.26}, "sites": [["Ba", "8c", 0.25, 0.25, 0.25], ["Mg", "4a", 0, 0, 0], ["W", "4b", 0.5, 0.5, 0.5], ["O", "24e", 0.2632, 0, 0]], "relaxed_in": "RPBE", "starting_structure": "a measured one from the Crystallography Open Database"}, "notes_on_the_results": {"notes": ["Optical vibrations at Γ in cm⁻¹, each with the element that has the largest share of its kinetic energy: 105 (×3, 100% Ba), 111 (×3, 52% Ba), 113 (×3, 100% O), 246 (×3, 67% Mg), 249 (×3, 100% O), 306 (×3, 39% O), 416 (×3, 100% O), 507 (×2, 100% O), 549 (×3, 95% O), 760 (100% O). In a polar crystal these are the transverse frequencies.", "Each element's frequency in cm⁻¹, if one of its atoms moved in every primitive cell, all in step, with the other atoms held, as a root mean square over sites and directions: Ba 95, Mg 266, W 218 and O 399. The root mean square of all the frequencies at Γ, with the three acoustic ones as zero, is 330 cm⁻¹."]}, "run_times": {"this_calculation": ["Our DFT code, RPBE DFPT Γ-point phonons with their ground state (10 atoms, 5×5×5 k-mesh): 42 s on 4 vCPUs (AMD EPYC)."]}}